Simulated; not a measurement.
{"formula": "Ni3S2", "space_group": "R32", "property": "surface energy and work function", "of": {"face": "(1 0 -1 1)", "termination": "NiS, with Ni at 1.01 Å beneath it as cut"}, "method": {"name": "r²SCAN on a slab", "program": "dft", "known_error": "In our r²SCAN tests, work functions were 0.2 eV too low on average and up to 0.7 (37 faces of 16 crystals), and five elements' mean surface energies within 21% of measurement; compounds' are untested."}, "notes": ["The slab has no spin, so any moment that Ni would take up at the face is left out.", "The surface stress is rough: in our test on one face of a metal, it went from 0.8 to 1.9 N/m with the mesh and the thickness.", "The cut breaks 12.3 Ni–S (2.24 Å) and 6.1 Ni–Ni (2.48 Å) bonds per nm², for the two new faces together.", "The slab is bare and stoichiometric. A learned potential (PET-OMat) chose its cut and starting positions, from which r²SCAN relaxed it. A reconstruction may have been missed, and no other thickness was tried."], "structure": {"cell": {"a": 5.676, "c": 7.06}, "sites": [["Ni", "9d", 0.7449, 0, 0], ["S", "6c", 0, 0, 0.2455]], "relaxed_in": "r²SCAN", "starting_structure": "a measured one from the Crystallography Open Database", "slab": {"atoms": 20, "thickness_A": 16.1, "surface_cell": {"a": 4.03, "b": 4.03, "gamma": 90.6}}}, "values": {"surface_energy_J_per_m2": 0.82, "work_function_eV": 4.65, "tensile_surface_stress_averaged_over_directions_N_per_m": 1.1, "outer_atoms_move_out_from_slab_middle_A": {"S": 0.05, "Ni": -0.13}}, "ground_state": {"method": "r²SCAN", "program": "dft", "energy_above_hull_meV_per_atom": 0, "magnetic_order": "none"}, "run_times": {"this_property": ["The learned potential PET-OMat, first guess at the structure, which DFT may not use (5 atoms): 10 s on 4 vCPUs (AMD EPYC).", "The learned potential PET-OMat, screening and relaxations of candidate slabs, 3 runs (at most 112 atoms): from 63 s (1 face) to 5.0 min (12 faces) on 16 vCPUs (AMD EPYC), summing to 8.2 min.", "r²SCAN relaxation in a fixed cell, 6 runs (cell with vacuum): from 28 s (20 atoms, 81 k-points, 4 steps) to 2.9 min (60 atoms, 36 k-points, 6 steps) on 16 vCPUs (AMD EPYC), summing to 10 min.", "r²SCAN single point, 9 runs: from 33 s (20 atoms, 196 k-points, cell with vacuum) to 4.3 min (50 atoms, 70 k-points, cell with vacuum) on 16 vCPUs (AMD EPYC), summing to 14 min.", "r²SCAN single point, 3 runs (5 atoms): from 59 s (3,332 k-points) to 1.9 min (3,220 k-points) on 4 vCPUs (AMD EPYC), summing to 4.7 min.", "Together these used 8.8 vCPU-hours.", "These runs were for 6 cuts of its faces together."]}}